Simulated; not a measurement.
{"material": "amorphous In₀.₆Y₀.₄O₁.₅ on GaN", "family": "amorphous insulators on GaN and silicon carbide", "design": {"channel": "GaN", "host": "In", "guest": "Y", "share": 0.4, "nitrogen": 0}, "what": "one periodic stack of partly crystallised In₀.₆Y₀.₄O₁.₅ and GaN(0001), with two interfaces", "formula": "Ga120In28Y18H18N120O78", "method": "Quenched from the melt with the learned potential PET-MAD, and partly relaxed in r²SCAN with the channel's inner planes held. The barriers use this stack's line-up, HSE06 edges for the channel, and dielectric-dependent PBE0 edges for the vibrating glass. The channel is two mirrored halves, whose backs are capped with hydrogen and face each other across a gap.", "check_against_measurements": {"summary": "Barriers for holes were compared with 18 photoemission values from three groups, mostly of simple oxides on GaN. A change of insulator within one group's values was 0.63 eV off, against 1.03 eV for predicting no change, but among the metal oxides alone it was hardly better than predicting no change. Barriers for electrons failed the same check (1.6 eV off, no better than no change), and oxynitrides, the interface's own dipole and the other properties are unchecked.", "properties": {"barrier for holes": {"bar": "missed, with an error in a change of 0.63 eV, where 0.5 was allowed and predicting no change gives 1.03", "least_change_taken_as_resolved": "0.65 eV"}}, "failed": {"barrier for electrons": "an error in a change of 1.63 eV, against a bar of 0.50 and 1.60 for predicting no change"}}, "known_limit": "Against 12 measured cases on GaN and SiC, ten of this method's conduction edges were within about 0.8 eV, as often high as low. MgO's was about 3 eV too low, and that of an oxide of Al and Ti 1.5 eV too high. So a change in the barrier for electrons between insulators was no better than predicting none.", "caveats": ["By our own rule, a cell is partly crystallised if its cations' strongest Bragg peak is over half a perfect crystal's. Glassy ones have 0.15 to 0.4 of it, and some lie between.", "The hybrid's gaps of these glasses can miss those of real films by about 2 eV either way. Silica's is 9.9 eV against a measured 8.9 (Afanas'ev and Stesmans, 2000), and MgO's barriers on GaN are 2.3 eV for holes and 0.1 for electrons, against a measured 1.2 and 2.8 (Supardan and colleagues, 2019)."], "quench_ps": 13.8, "partly_crystallised": true, "strongest_bragg_peak_of_the_cations": 0.621, "barriers_ev": {"electrons": -1.022, "holes": 1.621}, "r2scan_gap_at_one_k_point_ev": 1.228, "largest_force_left_ev_angstrom": 0.076, "structure_from_learned_potential": {"lattice_angstrom": [[9.567, 5.524, 0.0], [-9.567, 5.524, 0.0], [0.0, 0.0, 47.687]], "sites_fractional": [["Ga", 0.9984, 0.4974, 0.589], ["Ga", 0.1638, 0.836, 0.5885], ["Ga", 0.0005, 0.0091, 0.5895], ["Ga", 0.1711, 0.3378, 0.5856], ["Ga", 0.3349, 0.6665, 0.5901], ["Ga", 0.3329, 0.1659, 0.5892], ["Ga", 0.4999, 0.5001, 0.5885], ["Ga", 0.6682, 0.8304, 0.5896], ["Ga", 0.4984, 0.0, 0.5883], ["Ga", 0.6669, 0.3377, 0.5884], ["Ga", 0.8322, 0.6666, 0.5921], ["Ga", 0.8225, 0.1595, 0.5862], ["N", 0.1663, 0.6669, 0.5761], ["N", 0.3316, 0.9993, 0.575], ["N", 0.1685, 0.1681, 0.5743], ["N", 0.3377, 0.5062, 0.5739], ["N", 0.5018, 0.8334, 0.5758], ["N", 0.4984, 0.3326, 0.575], ["N", 0.6683, 0.6651, 0.5756], ["N", 0.8298, 0.9963, 0.5743], ["N", 0.6607, 0.1684, 0.574], ["N", 0.8357, 0.5043, 0.5756], ["N", 0.9955, 0.8361, 0.5766], ["N", 0.9958, 0.33, 0.5749], ["Ga", 0.1671, 0.6667, 0.5348], ["Ga", 0.3332, 0.0001, 0.5342], ["Ga", 0.1669, 0.1661, 0.5339], ["Ga", 0.3348, 0.5018, 0.5337], ["Ga", 0.5006, 0.8331, 0.5347], ["Ga", 0.4996, 0.333, 0.5343], ["Ga", 0.6675, 0.6665, 0.5347], ["Ga", 0.8328, 0.9987, 0.5339], ["Ga", 0.6654, 0.167, 0.5337], ["Ga", 0.8339, 0.5013, 0.5346], ["Ga", 0.9984, 0.8333, 0.5351], ["Ga", 0.9992, 0.3332, 0.5339], ["N", 0.0, 0.5, 0.5205], ["N", 0.1667, 0.8333, 0.5205], ["N", 0.0, 0.0, 0.5205], ["N", 0.1667, 0.3333, 0.5205], ["N", 0.3333, 0.6667, 0.5205], ["N", 0.3333, 0.1667, 0.5205], ["N", 0.5, 0.5, 0.5205], ["N", 0.6667, 0.8333, 0.5205], ["N", 0.5, 0.0, 0.5205], ["N", 0.6667, 0.3333, 0.5205], ["N", 0.8333, 0.6667, 0.5205], ["N", 0.8333, 0.1667, 0.5205], ["Ga", 0.0, 0.5, 0.4794], ["Ga", 0.1667, 0.8333, 0.4794], ["Ga", 0.0, 0.0, 0.4794], ["Ga", 0.1667, 0.3333, 0.4794], ["Ga", 0.3333, 0.6667, 0.4794], ["Ga", 0.3333, 0.1667, 0.4794], ["Ga", 0.5, 0.5, 0.4794], ["Ga", 0.6667, 0.8333, 0.4794], ["Ga", 0.5, 0.0, 0.4794], ["Ga", 0.6667, 0.3333, 0.4794], ["Ga", 0.8333, 0.6667, 0.4794], ["Ga", 0.8333, 0.1667, 0.4794], ["N", 0.1667, 0.6667, 0.466], ["N", 0.3333, 1.0, 0.466], ["N", 0.1667, 0.1667, 0.466], ["N", 0.3333, 0.5, 0.466], ["N", 0.5, 0.8333, 0.466], ["N", 0.5, 0.3333, 0.466], ["N", 0.6667, 0.6667, 0.466], ["N", 0.8333, 1.0, 0.466], ["N", 0.6667, 0.1667, 0.466], ["N", 0.8333, 0.5, 0.466], ["N", 0.0, 0.8333, 0.466], ["N", 1.0, 0.3333, 0.466], ["Ga", 0.1667, 0.6667, 0.425], ["Ga", 0.3333, 1.0, 0.425], ["Ga", 0.1667, 0.1667, 0.425], ["Ga", 0.3333, 0.5, 0.425], ["Ga", 0.5, 0.8333, 0.425], ["Ga", 0.5, 0.3333, 0.425], ["Ga", 0.6667, 0.6667, 0.425], ["Ga", 0.8333, 1.0, 0.425], ["Ga", 0.6667, 0.1667, 0.425], ["Ga", 0.8333, 0.5, 0.425], ["Ga", 0.0, 0.8333, 0.425], ["Ga", 1.0, 0.3333, 0.425], ["N", 0.0, 0.5, 0.4116], ["N", 0.1667, 0.8333, 0.4116], ["N", 0.0, 0.0, 0.4116], ["N", 0.1667, 0.3333, 0.4116], ["N", 0.3333, 0.6667, 0.4116], ["N", 0.3333, 0.1667, 0.4116], ["N", 0.5, 0.5, 0.4116], ["N", 0.6667, 0.8333, 0.4116], ["N", 0.5, 0.0, 0.4116], ["N", 0.6667, 0.3333, 0.4116], ["N", 0.8333, 0.6667, 0.4116], ["N", 0.8333, 0.1667, 0.4116], ["Ga", 0.0, 0.5, 0.3705], ["Ga", 0.1667, 0.8333, 0.3705], ["Ga", 0.0, 0.0, 0.3705], ["Ga", 0.1667, 0.3333, 0.3705], ["Ga", 0.3333, 0.6667, 0.3705], ["Ga", 0.3333, 0.1667, 0.3705], ["Ga", 0.5, 0.5, 0.3705], ["Ga", 0.6667, 0.8333, 0.3705], ["Ga", 0.5, 0.0, 0.3705], ["Ga", 0.6667, 0.3333, 0.3705], ["Ga", 0.8333, 0.6667, 0.3705], ["Ga", 0.8333, 0.1667, 0.3705], ["N", 0.1667, 0.6667, 0.3571], ["N", 0.3333, 1.0, 0.3571], ["N", 0.1667, 0.1667, 0.3571], ["N", 0.3333, 0.5, 0.3571], ["N", 0.5, 0.8333, 0.3571], ["N", 0.5, 0.3333, 0.3571], ["N", 0.6667, 0.6667, 0.3571], ["N", 0.8333, 1.0, 0.3571], ["N", 0.6667, 0.1667, 0.3571], ["N", 0.8333, 0.5, 0.3571], ["N", 0.0, 0.8333, 0.3571], ["N", 1.0, 0.3333, 0.3571], ["H", 0.3333, 1.0, 0.3357], ["H", 0.1667, 0.1667, 0.3357], ["H", 0.3333, 0.5, 0.3357], ["H", 0.5, 0.8333, 0.3357], ["H", 0.6667, 0.6667, 0.3357], ["H", 0.6667, 0.1667, 0.3357], ["H", 0.8333, 0.5, 0.3357], ["H", 0.0, 0.8333, 0.3357], ["H", 1.0, 0.3333, 0.3357], ["Ga", 0.0052, 0.5022, 0.0014], ["Ga", 0.1736, 0.8385, 0.9992], ["Ga", 0.9963, 0.9981, 0.997], ["Ga", 0.168, 0.3321, 0.0023], ["Ga", 0.3356, 0.6732, 0.9994], ["Ga", 0.3328, 0.1644, 0.0002], ["Ga", 0.498, 0.4973, 0.9984], ["Ga", 0.6636, 0.8243, 0.0004], ["Ga", 0.5136, 0.0036, 0.0001], ["Ga", 0.6749, 0.3354, 0.9983], ["Ga", 0.8366, 0.6663, 0.9994], ["Ga", 0.8388, 0.1698, 0.0011], ["N", 0.1699, 0.6708, 0.0138], ["N", 0.3422, 0.0022, 0.013], ["N", 0.1642, 0.161, 0.0136], ["N", 0.3367, 0.5045, 0.0131], ["N", 0.5027, 0.8326, 0.0141], ["N", 0.5039, 0.3333, 0.0118], ["N", 0.6671, 0.6598, 0.0133], ["N", 0.8312, 0.9966, 0.0128], ["N", 0.6734, 0.1723, 0.014], ["N", 0.8361, 0.5008, 0.0134], ["N", 0.0028, 0.8357, 0.0121], ["N", 0.0034, 0.3355, 0.0148], ["Ga", 0.1675, 0.6676, 0.0544], ["Ga", 0.3347, 0.0001, 0.0539], ["Ga", 0.1658, 0.1647, 0.0542], ["Ga", 0.3346, 0.5015, 0.0541], ["Ga", 0.5002, 0.8331, 0.0545], ["Ga", 0.5011, 0.3337, 0.0534], ["Ga", 0.6666, 0.6653, 0.0541], ["Ga", 0.8335, 0.9993, 0.0538], ["Ga", 0.6674, 0.1677, 0.0544], ["Ga", 0.8331, 0.4998, 0.0541], ["Ga", 0.0006, 0.8341, 0.0534], ["Ga", 0.0002, 0.3336, 0.055], ["N", 0.0, 0.5, 0.0679], ["N", 0.1667, 0.8333, 0.0679], ["N", 0.0, 0.0, 0.0679], ["N", 0.1667, 0.3333, 0.0679], ["N", 0.3333, 0.6667, 0.0679], ["N", 0.3333, 0.1667, 0.0679], ["N", 0.5, 0.5, 0.0679], ["N", 0.6667, 0.8333, 0.0679], ["N", 0.5, 0.0, 0.0679], ["N", 0.6667, 0.3333, 0.0679], ["N", 0.8333, 0.6667, 0.0679], ["N", 0.8333, 0.1667, 0.0679], ["Ga", 0.0, 0.5, 0.1089], ["Ga", 0.1667, 0.8333, 0.1089], ["Ga", 0.0, 0.0, 0.1089], ["Ga", 0.1667, 0.3333, 0.1089], ["Ga", 0.3333, 0.6667, 0.1089], ["Ga", 0.3333, 0.1667, 0.1089], ["Ga", 0.5, 0.5, 0.1089], ["Ga", 0.6667, 0.8333, 0.1089], ["Ga", 0.5, 0.0, 0.1089], ["Ga", 0.6667, 0.3333, 0.1089], ["Ga", 0.8333, 0.6667, 0.1089], ["Ga", 0.8333, 0.1667, 0.1089], ["N", 0.1667, 0.6667, 0.1224], ["N", 0.3333, 1.0, 0.1224], ["N", 0.1667, 0.1667, 0.1224], ["N", 0.3333, 0.5, 0.1224], ["N", 0.5, 0.8333, 0.1224], ["N", 0.5, 0.3333, 0.1224], ["N", 0.6667, 0.6667, 0.1224], ["N", 0.8333, 1.0, 0.1224], ["N", 0.6667, 0.1667, 0.1224], ["N", 0.8333, 0.5, 0.1224], ["N", 0.0, 0.8333, 0.1224], ["N", 1.0, 0.3333, 0.1224], ["Ga", 0.1667, 0.6667, 0.1634], ["Ga", 0.3333, 1.0, 0.1634], ["Ga", 0.1667, 0.1667, 0.1634], ["Ga", 0.3333, 0.5, 0.1634], ["Ga", 0.5, 0.8333, 0.1634], ["Ga", 0.5, 0.3333, 0.1634], ["Ga", 0.6667, 0.6667, 0.1634], ["Ga", 0.8333, 1.0, 0.1634], ["Ga", 0.6667, 0.1667, 0.1634], ["Ga", 0.8333, 0.5, 0.1634], ["Ga", 0.0, 0.8333, 0.1634], ["Ga", 1.0, 0.3333, 0.1634], ["N", 0.0, 0.5, 0.1768], ["N", 0.1667, 0.8333, 0.1768], ["N", 0.0, 0.0, 0.1768], ["N", 0.1667, 0.3333, 0.1768], ["N", 0.3333, 0.6667, 0.1768], ["N", 0.3333, 0.1667, 0.1768], ["N", 0.5, 0.5, 0.1768], ["N", 0.6667, 0.8333, 0.1768], ["N", 0.5, 0.0, 0.1768], ["N", 0.6667, 0.3333, 0.1768], ["N", 0.8333, 0.6667, 0.1768], ["N", 0.8333, 0.1667, 0.1768], ["Ga", 0.0, 0.5, 0.2179], ["Ga", 0.1667, 0.8333, 0.2179], ["Ga", 0.0, 0.0, 0.2179], ["Ga", 0.1667, 0.3333, 0.2179], ["Ga", 0.3333, 0.6667, 0.2179], ["Ga", 0.3333, 0.1667, 0.2179], ["Ga", 0.5, 0.5, 0.2179], ["Ga", 0.6667, 0.8333, 0.2179], ["Ga", 0.5, 0.0, 0.2179], ["Ga", 0.6667, 0.3333, 0.2179], ["Ga", 0.8333, 0.6667, 0.2179], ["Ga", 0.8333, 0.1667, 0.2179], ["N", 0.1667, 0.6667, 0.2313], ["N", 0.3333, 1.0, 0.2313], ["N", 0.1667, 0.1667, 0.2313], ["N", 0.3333, 0.5, 0.2313], ["N", 0.5, 0.8333, 0.2313], ["N", 0.5, 0.3333, 0.2313], ["N", 0.6667, 0.6667, 0.2313], ["N", 0.8333, 1.0, 0.2313], ["N", 0.6667, 0.1667, 0.2313], ["N", 0.8333, 0.5, 0.2313], ["N", 0.0, 0.8333, 0.2313], ["N", 1.0, 0.3333, 0.2313], ["H", 0.3333, 1.0, 0.2527], ["H", 0.1667, 0.1667, 0.2527], ["H", 0.3333, 0.5, 0.2527], ["H", 0.5, 0.8333, 0.2527], ["H", 0.6667, 0.6667, 0.2527], ["H", 0.6667, 0.1667, 0.2527], ["H", 0.8333, 0.5, 0.2527], ["H", 0.0, 0.8333, 0.2527], ["H", 1.0, 0.3333, 0.2527], ["Y", 0.6188, 0.0846, 0.8769], ["Y", 0.3839, 0.8869, 0.9363], ["O", 0.0036, 0.6427, 0.6832], ["O", 0.6956, 0.3872, 0.7916], ["In", 0.2707, 0.9946, 0.882], ["Y", 0.0475, 0.3265, 0.7602], ["O", 0.2064, 0.7221, 0.8403], ["O", 0.202, 0.5407, 0.7406], ["O", 0.4767, 0.0932, 0.9075], ["O", 0.0039, 0.4887, 0.6284], ["O", 0.8931, 0.6449, 0.8962], ["In", 0.6301, 0.7632, 0.8204], ["O", 0.7418, 0.9778, 0.6792], ["In", 0.5185, 0.2322, 0.822], ["In", 0.4063, 0.8823, 0.8207], ["O", 0.7076, 0.2925, 0.8492], ["O", 0.6809, 0.3514, 0.627], ["O", 0.5163, 0.0725, 0.7957], ["Y", 0.7451, 0.9859, 0.9393], ["O", 0.4771, 0.193, 0.7426], ["In", 0.6467, 0.1902, 0.7631], ["O", 0.7932, 0.7756, 0.7982], ["O", 0.56, 0.9045, 0.9079], ["O", 0.658, 0.7943, 0.9623], ["O", 0.0547, 0.9533, 0.6796], ["In", 0.6795, 0.8301, 0.7127], ["O", 0.251, 0.3231, 0.7384], ["Y", 0.0237, 0.6775, 0.937], ["In", 0.8665, 0.8991, 0.6529], ["In", 0.1407, 0.1842, 0.8155], ["In", 0.1441, 0.6729, 0.7585], ["O", 0.0002, 0.0542, 0.627], ["O", 0.2383, 0.834, 0.7907], ["O", 0.843, 0.6601, 0.9603], ["O", 0.6695, 0.8096, 0.6289], ["O", 0.0147, 0.4819, 0.9071], ["O", 0.1781, 0.3316, 0.9647], ["In", 0.2461, 0.0003, 0.6566], ["In", 0.4345, 0.925, 0.7125], ["In", 0.0612, 0.6271, 0.8733], ["O", 0.6222, 0.0002, 0.7362], ["O", 0.5575, 0.0049, 0.9628], ["O", 0.2779, 0.162, 0.904], ["In", 0.5195, 0.2769, 0.7022], ["Y", 0.3395, 0.3556, 0.8793], ["In", 0.1311, 0.1444, 0.7085], ["O", 0.9674, 0.1565, 0.7921], ["O", 0.2338, 0.3951, 0.7976], ["O", 0.7585, 0.8177, 0.9087], ["O", 0.8983, 0.6006, 0.8397], ["Y", 0.165, 0.6822, 0.6511], ["O", 0.0454, 0.5041, 0.7908], ["O", 0.7931, 0.1384, 0.624], ["O", 0.1618, 0.319, 0.911], ["Y", 0.3132, 0.3291, 0.6521], ["Y", 0.7987, 0.1648, 0.708], ["O", 0.6732, 0.4465, 0.6825], ["O", 0.3966, 0.5707, 0.8948], ["In", 0.0169, 0.3097, 0.8821], ["O", 0.8583, 0.1793, 0.9628], ["O", 0.1888, 0.8439, 0.9608], ["O", 0.3435, 0.6846, 0.6291], ["O", 0.8211, 0.1834, 0.9027], ["Y", 0.978, 0.7854, 0.7113], ["Y", 0.4993, 0.2674, 0.9341], ["O", 0.9523, 0.1277, 0.7319], ["In", 0.6318, 0.5836, 0.6575], ["Y", 0.5176, 0.8448, 0.6524], ["Y", 0.2784, 0.0235, 0.7655], ["In", 0.8679, 0.4188, 0.8181], ["O", 0.4851, 0.4885, 0.9585], ["O", 0.0309, 0.438, 0.8482], ["O", 0.7709, 0.7445, 0.6841], ["O", 0.3285, 0.8716, 0.6734], ["O", 0.8008, 0.7902, 0.7392], ["O", 0.4239, 0.7019, 0.8107], ["In", 0.8902, 0.8151, 0.8783], ["Y", 0.0488, 0.7909, 0.8152], ["O", 0.5743, 0.1232, 0.6894], ["Y", 0.9906, 0.2701, 0.6442], ["O", 0.0967, 0.9901, 0.7971], ["O", 0.5997, 0.9001, 0.8484], ["O", 0.963, 0.6942, 0.7632], ["O", 0.8237, 0.6582, 0.6317], ["In", 0.2098, 0.5458, 0.8198], ["O", 0.4995, 0.9996, 0.6272], ["O", 0.0109, 0.5091, 0.9629], ["O", 0.3194, 0.1743, 0.6861], ["O", 0.3467, 0.2142, 0.7974], ["O", 0.9764, 0.0022, 0.9578], ["O", 0.1991, 0.7991, 0.9022], ["O", 0.1029, 0.9923, 0.7388], ["O", 0.4885, 0.486, 0.6266], ["In", 0.6732, 0.6365, 0.9383], ["O", 0.4693, 0.7482, 0.7019], ["O", 0.1179, 0.2754, 0.6793], ["O", 0.3239, 0.1621, 0.9617], ["O", 0.2475, 0.8535, 0.7334], ["O", 0.4172, 0.0388, 0.8495], ["O", 0.4442, 0.4871, 0.6848], ["In", 0.6537, 0.1775, 0.6473], ["O", 0.8407, 0.299, 0.746], ["Y", 0.3007, 0.5081, 0.9386], ["In", 0.5671, 0.7551, 0.8835], ["In", 0.3524, 0.5284, 0.717], ["Y", 0.699, 0.4881, 0.8674], ["O", 0.1511, 0.8357, 0.6271], ["In", 0.7471, 0.6079, 0.7685], ["Y", 0.9323, 0.973, 0.7669], ["O", 0.1442, 0.2542, 0.8551], ["O", 0.6887, 0.6926, 0.8571], ["O", 0.0757, 0.9083, 0.8577], ["O", 0.5475, 0.5473, 0.755], ["O", 0.8457, 0.3065, 0.6721], ["O", 0.3288, 0.1635, 0.6278], ["In", 0.8461, 0.4923, 0.6563], ["In", 0.153, 0.1616, 0.9402], ["O", 0.5843, 0.4572, 0.907], ["In", 0.3865, 0.3825, 0.773], ["In", 0.8697, 0.3376, 0.9389], ["O", 0.4914, 0.3676, 0.8486], ["O", 0.3362, 0.6906, 0.9604], ["O", 0.1854, 0.3638, 0.6232], ["O", 0.6899, 0.3329, 0.9584]]}, "structure_after_r2scan": {"lattice_angstrom": [[9.567, 5.524, 0.0], [-9.567, 5.524, 0.0], [0.0, 0.0, 47.687]], "sites_fractional": [["Ga", 0.9982, 0.4953, 0.5895], ["Ga", 0.1637, 0.837, 0.5884], ["Ga", 0.002, 0.0126, 0.5887], ["Ga", 0.17, 0.3372, 0.5856], ["Ga", 0.3348, 0.6665, 0.5896], ["Ga", 0.3343, 0.1659, 0.5888], ["Ga", 0.5002, 0.5013, 0.588], ["Ga", 0.671, 0.8325, 0.5888], ["Ga", 0.4987, 0.0006, 0.5879], ["Ga", 0.6678, 0.3381, 0.5893], ["Ga", 0.8332, 0.6662, 0.5901], ["Ga", 0.8217, 0.1602, 0.5868], ["N", 0.1651, 0.6666, 0.5766], ["N", 0.3317, 0.9991, 0.5749], ["N", 0.1708, 0.1695, 0.5742], ["N", 0.3367, 0.5052, 0.574], ["N", 0.5024, 0.8338, 0.5758], ["N", 0.5002, 0.3339, 0.5753], ["N", 0.6684, 0.6654, 0.5751], ["N", 0.8315, 0.9996, 0.5741], ["N", 0.6609, 0.1697, 0.5743], ["N", 0.8362, 0.5026, 0.5758], ["N", 0.9965, 0.838, 0.5763], ["N", 0.9955, 0.3295, 0.575], ["Ga", 0.1666, 0.6665, 0.5348], ["Ga", 0.3332, 0.0001, 0.534], ["Ga", 0.1673, 0.1664, 0.5337], ["Ga", 0.3346, 0.5015, 0.5336], ["Ga", 0.5006, 0.8332, 0.5345], ["Ga", 0.5001, 0.3332, 0.5343], ["Ga", 0.6672, 0.6666, 0.5342], ["Ga", 0.8331, 0.9995, 0.5337], ["Ga", 0.6656, 0.1674, 0.5337], ["Ga", 0.8338, 0.5006, 0.5345], ["Ga", 0.9988, 0.8339, 0.5347], ["Ga", 0.999, 0.333, 0.5339], ["N", 0.0, 0.5, 0.5205], ["N", 0.1667, 0.8333, 0.5205], ["N", 0.0, 0.0, 0.5205], ["N", 0.1667, 0.3333, 0.5205], ["N", 0.3333, 0.6667, 0.5205], ["N", 0.3333, 0.1667, 0.5205], ["N", 0.5, 0.5, 0.5205], ["N", 0.6667, 0.8333, 0.5205], ["N", 0.5, 0.0, 0.5205], ["N", 0.6667, 0.3333, 0.5205], ["N", 0.8333, 0.6667, 0.5205], ["N", 0.8333, 0.1667, 0.5205], ["Ga", 0.0, 0.5, 0.4794], ["Ga", 0.1667, 0.8333, 0.4794], ["Ga", 0.0, 0.0, 0.4794], ["Ga", 0.1667, 0.3333, 0.4794], ["Ga", 0.3333, 0.6667, 0.4794], ["Ga", 0.3333, 0.1667, 0.4794], ["Ga", 0.5, 0.5, 0.4794], ["Ga", 0.6667, 0.8333, 0.4794], ["Ga", 0.5, 0.0, 0.4794], ["Ga", 0.6667, 0.3333, 0.4794], ["Ga", 0.8333, 0.6667, 0.4794], ["Ga", 0.8333, 0.1667, 0.4794], ["N", 0.1667, 0.6667, 0.466], ["N", 0.3333, 1.0, 0.466], ["N", 0.1667, 0.1667, 0.466], ["N", 0.3333, 0.5, 0.466], ["N", 0.5, 0.8333, 0.466], ["N", 0.5, 0.3333, 0.466], ["N", 0.6667, 0.6667, 0.466], ["N", 0.8333, 1.0, 0.466], ["N", 0.6667, 0.1667, 0.466], ["N", 0.8333, 0.5, 0.466], ["N", 0.0, 0.8333, 0.466], ["N", 1.0, 0.3333, 0.466], ["Ga", 0.1667, 0.6667, 0.425], ["Ga", 0.3333, 1.0, 0.425], ["Ga", 0.1667, 0.1667, 0.425], ["Ga", 0.3333, 0.5, 0.425], ["Ga", 0.5, 0.8333, 0.425], ["Ga", 0.5, 0.3333, 0.425], ["Ga", 0.6667, 0.6667, 0.425], ["Ga", 0.8333, 1.0, 0.425], ["Ga", 0.6667, 0.1667, 0.425], ["Ga", 0.8333, 0.5, 0.425], ["Ga", 0.0, 0.8333, 0.425], ["Ga", 1.0, 0.3333, 0.425], ["N", 0.0, 0.5, 0.4116], ["N", 0.1667, 0.8333, 0.4116], ["N", 0.0, 0.0, 0.4116], ["N", 0.1667, 0.3333, 0.4116], ["N", 0.3333, 0.6667, 0.4116], ["N", 0.3333, 0.1667, 0.4116], ["N", 0.5, 0.5, 0.4116], ["N", 0.6667, 0.8333, 0.4116], ["N", 0.5, 0.0, 0.4116], ["N", 0.6667, 0.3333, 0.4116], ["N", 0.8333, 0.6667, 0.4116], ["N", 0.8333, 0.1667, 0.4116], ["Ga", 0.0, 0.5, 0.3705], ["Ga", 0.1667, 0.8333, 0.3705], ["Ga", 0.0, 0.0, 0.3705], ["Ga", 0.1667, 0.3333, 0.3705], ["Ga", 0.3333, 0.6667, 0.3705], ["Ga", 0.3333, 0.1667, 0.3705], ["Ga", 0.5, 0.5, 0.3705], ["Ga", 0.6667, 0.8333, 0.3705], ["Ga", 0.5, 0.0, 0.3705], ["Ga", 0.6667, 0.3333, 0.3705], ["Ga", 0.8333, 0.6667, 0.3705], ["Ga", 0.8333, 0.1667, 0.3705], ["N", 0.1667, 0.6667, 0.3571], ["N", 0.3333, 1.0, 0.3571], ["N", 0.1667, 0.1667, 0.3571], ["N", 0.3333, 0.5, 0.3571], ["N", 0.5, 0.8333, 0.3571], ["N", 0.5, 0.3333, 0.3571], ["N", 0.6667, 0.6667, 0.3571], ["N", 0.8333, 1.0, 0.3571], ["N", 0.6667, 0.1667, 0.3571], ["N", 0.8333, 0.5, 0.3571], ["N", 0.0, 0.8333, 0.3571], ["N", 1.0, 0.3333, 0.3571], ["H", 0.3333, 1.0, 0.3357], ["H", 0.1667, 0.1667, 0.3357], ["H", 0.3333, 0.5, 0.3357], ["H", 0.5, 0.8333, 0.3357], ["H", 0.6667, 0.6667, 0.3357], ["H", 0.6667, 0.1667, 0.3357], ["H", 0.8333, 0.5, 0.3357], ["H", 0.0, 0.8333, 0.3357], ["H", 1.0, 0.3333, 0.3357], ["Ga", 0.0034, 0.501, 0.0011], ["Ga", 0.1699, 0.8362, 0.9993], ["Ga", 0.9938, 0.9968, 0.9972], ["Ga", 0.1663, 0.3313, 0.0025], ["Ga", 0.3338, 0.6725, 0.9995], ["Ga", 0.3298, 0.1628, 0.0002], ["Ga", 0.496, 0.4961, 0.9986], ["Ga", 0.6619, 0.8234, 0.0005], ["Ga", 0.5111, 0.0027, 0.0002], ["Ga", 0.6719, 0.3337, 0.9986], ["Ga", 0.8342, 0.6647, 0.9996], ["Ga", 0.8371, 0.1686, 0.0011], ["N", 0.1678, 0.6692, 0.0138], ["N", 0.3394, 0.0005, 0.0128], ["N", 0.1622, 0.1603, 0.0136], ["N", 0.3351, 0.5039, 0.0131], ["N", 0.5012, 0.832, 0.014], ["N", 0.5013, 0.3317, 0.0118], ["N", 0.6652, 0.6589, 0.0132], ["N", 0.8294, 0.9956, 0.0128], ["N", 0.6717, 0.1709, 0.0139], ["N", 0.8344, 0.4993, 0.0133], ["N", 0.0003, 0.8343, 0.0122], ["N", 0.0016, 0.3345, 0.0146], ["Ga", 0.1671, 0.6673, 0.0544], ["Ga", 0.3343, 0.9998, 0.054], ["Ga", 0.1654, 0.1648, 0.0543], ["Ga", 0.3344, 0.5015, 0.0542], ["Ga", 0.5, 0.8331, 0.0545], ["Ga", 0.5007, 0.3335, 0.0536], ["Ga", 0.6664, 0.6652, 0.0542], ["Ga", 0.8332, 0.9993, 0.054], ["Ga", 0.6672, 0.1676, 0.0545], ["Ga", 0.833, 0.4998, 0.0542], ["Ga", 0.0002, 0.834, 0.0536], ["Ga", 0.9999, 0.3337, 0.055], ["N", 0.0, 0.5, 0.0679], ["N", 0.1667, 0.8333, 0.0679], ["N", 0.0, 0.0, 0.0679], ["N", 0.1667, 0.3333, 0.0679], ["N", 0.3333, 0.6667, 0.0679], ["N", 0.3333, 0.1667, 0.0679], ["N", 0.5, 0.5, 0.0679], ["N", 0.6667, 0.8333, 0.0679], ["N", 0.5, 0.0, 0.0679], ["N", 0.6667, 0.3333, 0.0679], ["N", 0.8333, 0.6667, 0.0679], ["N", 0.8333, 0.1667, 0.0679], ["Ga", 0.0, 0.5, 0.1089], ["Ga", 0.1667, 0.8333, 0.1089], ["Ga", 0.0, 0.0, 0.1089], ["Ga", 0.1667, 0.3333, 0.1089], ["Ga", 0.3333, 0.6667, 0.1089], ["Ga", 0.3333, 0.1667, 0.1089], ["Ga", 0.5, 0.5, 0.1089], ["Ga", 0.6667, 0.8333, 0.1089], ["Ga", 0.5, 0.0, 0.1089], ["Ga", 0.6667, 0.3333, 0.1089], ["Ga", 0.8333, 0.6667, 0.1089], ["Ga", 0.8333, 0.1667, 0.1089], ["N", 0.1667, 0.6667, 0.1224], ["N", 0.3333, 1.0, 0.1224], ["N", 0.1667, 0.1667, 0.1224], ["N", 0.3333, 0.5, 0.1224], ["N", 0.5, 0.8333, 0.1224], ["N", 0.5, 0.3333, 0.1224], ["N", 0.6667, 0.6667, 0.1224], ["N", 0.8333, 1.0, 0.1224], ["N", 0.6667, 0.1667, 0.1224], ["N", 0.8333, 0.5, 0.1224], ["N", 0.0, 0.8333, 0.1224], ["N", 1.0, 0.3333, 0.1224], ["Ga", 0.1667, 0.6667, 0.1634], ["Ga", 0.3333, 1.0, 0.1634], ["Ga", 0.1667, 0.1667, 0.1634], ["Ga", 0.3333, 0.5, 0.1634], ["Ga", 0.5, 0.8333, 0.1634], ["Ga", 0.5, 0.3333, 0.1634], ["Ga", 0.6667, 0.6667, 0.1634], ["Ga", 0.8333, 1.0, 0.1634], ["Ga", 0.6667, 0.1667, 0.1634], ["Ga", 0.8333, 0.5, 0.1634], ["Ga", 0.0, 0.8333, 0.1634], ["Ga", 1.0, 0.3333, 0.1634], ["N", 0.0, 0.5, 0.1768], ["N", 0.1667, 0.8333, 0.1768], ["N", 0.0, 0.0, 0.1768], ["N", 0.1667, 0.3333, 0.1768], ["N", 0.3333, 0.6667, 0.1768], ["N", 0.3333, 0.1667, 0.1768], ["N", 0.5, 0.5, 0.1768], ["N", 0.6667, 0.8333, 0.1768], ["N", 0.5, 0.0, 0.1768], ["N", 0.6667, 0.3333, 0.1768], ["N", 0.8333, 0.6667, 0.1768], ["N", 0.8333, 0.1667, 0.1768], ["Ga", 0.0, 0.5, 0.2179], ["Ga", 0.1667, 0.8333, 0.2179], ["Ga", 0.0, 0.0, 0.2179], ["Ga", 0.1667, 0.3333, 0.2179], ["Ga", 0.3333, 0.6667, 0.2179], ["Ga", 0.3333, 0.1667, 0.2179], ["Ga", 0.5, 0.5, 0.2179], ["Ga", 0.6667, 0.8333, 0.2179], ["Ga", 0.5, 0.0, 0.2179], ["Ga", 0.6667, 0.3333, 0.2179], ["Ga", 0.8333, 0.6667, 0.2179], ["Ga", 0.8333, 0.1667, 0.2179], ["N", 0.1667, 0.6667, 0.2313], ["N", 0.3333, 1.0, 0.2313], ["N", 0.1667, 0.1667, 0.2313], ["N", 0.3333, 0.5, 0.2313], ["N", 0.5, 0.8333, 0.2313], ["N", 0.5, 0.3333, 0.2313], ["N", 0.6667, 0.6667, 0.2313], ["N", 0.8333, 1.0, 0.2313], ["N", 0.6667, 0.1667, 0.2313], ["N", 0.8333, 0.5, 0.2313], ["N", 0.0, 0.8333, 0.2313], ["N", 1.0, 0.3333, 0.2313], ["H", 0.3333, 1.0, 0.2527], ["H", 0.1667, 0.1667, 0.2527], ["H", 0.3333, 0.5, 0.2527], ["H", 0.5, 0.8333, 0.2527], ["H", 0.6667, 0.6667, 0.2527], ["H", 0.6667, 0.1667, 0.2527], ["H", 0.8333, 0.5, 0.2527], ["H", 0.0, 0.8333, 0.2527], ["H", 1.0, 0.3333, 0.2527], ["Y", 0.605, 0.0816, 0.877], ["Y", 0.374, 0.885, 0.9366], ["O", 0.0066, 0.6417, 0.6826], ["O", 0.6829, 0.3902, 0.7928], ["In", 0.2574, 0.9926, 0.8828], ["Y", 0.0254, 0.318, 0.7599], ["O", 0.1924, 0.7171, 0.8395], ["O", 0.1551, 0.5196, 0.7362], ["O", 0.4653, 0.0925, 0.9079], ["O", 0.002, 0.4796, 0.6293], ["O", 0.8825, 0.6477, 0.8957], ["In", 0.6155, 0.7616, 0.8193], ["O", 0.6542, 0.9373, 0.6886], ["In", 0.4978, 0.2278, 0.8237], ["In", 0.3922, 0.8792, 0.8209], ["O", 0.6925, 0.2902, 0.8496], ["O", 0.6823, 0.3556, 0.6285], ["O", 0.4922, 0.0737, 0.7965], ["Y", 0.7322, 0.9842, 0.9391], ["O", 0.4576, 0.2318, 0.7454], ["In", 0.62, 0.2039, 0.7642], ["O", 0.7806, 0.7796, 0.7973], ["O", 0.5469, 0.9014, 0.9076], ["O", 0.6532, 0.7937, 0.9621], ["O", 0.0519, 0.946, 0.6786], ["In", 0.6356, 0.7602, 0.711], ["O", 0.2287, 0.313, 0.738], ["Y", 0.0139, 0.6738, 0.9367], ["In", 0.8861, 0.8648, 0.647], ["In", 0.1293, 0.1825, 0.8141], ["In", 0.1306, 0.6646, 0.7579], ["O", 0.9998, 0.0524, 0.627], ["O", 0.2292, 0.8281, 0.7893], ["O", 0.8367, 0.6571, 0.9604], ["O", 0.6834, 0.8227, 0.6277], ["O", 0.9939, 0.4766, 0.9061], ["O", 0.1746, 0.3322, 0.9647], ["In", 0.2546, 0.0023, 0.6573], ["In", 0.4196, 0.9025, 0.7115], ["In", 0.0481, 0.6267, 0.8728], ["O", 0.5703, 0.0167, 0.7408], ["O", 0.5501, 0.0031, 0.9626], ["O", 0.2657, 0.1619, 0.904], ["In", 0.5034, 0.2935, 0.7031], ["Y", 0.322, 0.3526, 0.8789], ["In", 0.1175, 0.1405, 0.7077], ["O", 0.9525, 0.1448, 0.7908], ["O", 0.2207, 0.3913, 0.7954], ["O", 0.7475, 0.8185, 0.9081], ["O", 0.8863, 0.5994, 0.8392], ["Y", 0.1652, 0.6813, 0.65], ["O", 0.0301, 0.4973, 0.7907], ["O", 0.7898, 0.1445, 0.6248], ["O", 0.1496, 0.3202, 0.9111], ["Y", 0.3168, 0.329, 0.6508], ["Y", 0.756, 0.1414, 0.7115], ["O", 0.6862, 0.4481, 0.6847], ["O", 0.3835, 0.5681, 0.8942], ["In", 0.0032, 0.3078, 0.8822], ["O", 0.852, 0.1767, 0.9626], ["O", 0.1794, 0.8382, 0.9607], ["O", 0.3395, 0.6775, 0.6285], ["O", 0.8081, 0.1769, 0.9022], ["Y", 0.9836, 0.7852, 0.7121], ["Y", 0.4929, 0.2695, 0.9345], ["O", 0.9339, 0.1208, 0.7292], ["In", 0.638, 0.565, 0.6567], ["Y", 0.522, 0.8413, 0.6502], ["Y", 0.2668, 0.0194, 0.7654], ["In", 0.8545, 0.4153, 0.8186], ["O", 0.4814, 0.4867, 0.9586], ["O", 0.0188, 0.435, 0.8479], ["O", 0.7629, 0.7414, 0.6807], ["O", 0.3295, 0.8668, 0.6722], ["O", 0.792, 0.7774, 0.7368], ["O", 0.4094, 0.6985, 0.8104], ["In", 0.8786, 0.8161, 0.8777], ["Y", 0.04, 0.7869, 0.8144], ["O", 0.5514, 0.1359, 0.6895], ["Y", 0.9869, 0.2586, 0.6457], ["O", 0.0859, 0.9834, 0.7955], ["O", 0.5839, 0.8984, 0.8477], ["O", 0.9543, 0.6939, 0.7648], ["O", 0.8303, 0.6616, 0.63], ["In", 0.1965, 0.5382, 0.819], ["O", 0.4976, 0.9978, 0.6268], ["O", 0.0062, 0.5065, 0.9625], ["O", 0.3043, 0.1719, 0.6855], ["O", 0.3292, 0.2099, 0.798], ["O", 0.9712, 0.9992, 0.9579], ["O", 0.1887, 0.796, 0.902], ["O", 0.0927, 0.9906, 0.738], ["O", 0.4892, 0.4929, 0.6266], ["In", 0.6689, 0.6374, 0.9382], ["O", 0.4266, 0.7042, 0.7045], ["O", 0.1432, 0.3137, 0.6815], ["O", 0.3172, 0.1603, 0.9616], ["O", 0.2232, 0.8429, 0.7312], ["O", 0.4013, 0.0338, 0.8503], ["O", 0.453, 0.4687, 0.6878], ["In", 0.641, 0.1742, 0.6489], ["O", 0.8165, 0.2868, 0.7482], ["Y", 0.2982, 0.5078, 0.939], ["In", 0.5547, 0.7532, 0.8831], ["In", 0.2898, 0.4859, 0.7101], ["Y", 0.6872, 0.4897, 0.8671], ["O", 0.15, 0.8393, 0.6272], ["In", 0.7392, 0.6053, 0.7698], ["Y", 0.9178, 0.964, 0.7655], ["O", 0.1285, 0.2502, 0.8543], ["O", 0.6768, 0.6933, 0.8561], ["O", 0.0647, 0.9052, 0.8574], ["O", 0.5431, 0.5532, 0.7586], ["O", 0.8384, 0.2841, 0.6744], ["O", 0.3343, 0.1643, 0.6277], ["In", 0.8524, 0.4749, 0.6597], ["In", 0.1445, 0.1614, 0.9405], ["O", 0.5782, 0.4596, 0.9071], ["In", 0.3772, 0.3714, 0.7699], ["In", 0.8612, 0.3347, 0.9391], ["O", 0.4777, 0.3689, 0.8492], ["O", 0.3323, 0.6895, 0.9603], ["O", 0.1786, 0.3528, 0.6234], ["O", 0.6822, 0.3304, 0.9586]]}, "definitions": "The barrier for holes is the channel's valence edge less the insulator's, and that for electrons is the insulator's conduction edge less the channel's. By our own rule, the glass's valence edge passes over one filled level for every 20 anions, which in oxides usually puts it 0.2 to 0.7 eV under the highest, and with nitrogen can put it further. Its conduction edge passes over up to as many empty levels that are spread over fewer than ten atoms.", "run_times": ["r²SCAN and HSE06 on the channel's crystal (4 atoms): 11 s on 16 vCPUs (Intel Xeon).", "melt, quench and vibrations of the glass with PET-MAD, 6 runs (105 atoms): 1,404 to 2,245 s each on 4 vCPUs (AMD EPYC).", "r²SCAN relaxation of the glass in the DFT code, 6 runs (105 atoms): 129 to 662 s each on 16 vCPUs (AMD EPYC, Intel Xeon).", "levels of the glass in the DFT code, once with HSE06 and twice with dielectric-dependent PBE0, 6 runs (105 atoms): 390 to 559 s each on 16 vCPUs (Intel Xeon).", "melt and quench of the insulator on the channel with PET-MAD, 10 runs (292 atoms): 1,237 to 1,645 s each on 16 vCPUs (AMD EPYC).", "r²SCAN relaxation of the stack in the DFT code, 10 runs (382 atoms): 281 to 666 s each on 16 vCPUs (AMD EPYC, Intel Xeon)."]}